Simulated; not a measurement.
{"formula": "NaPdH2F8", "space_group": "P-1", "property": "effective masses", "method": {"name": "r²SCAN+rVV10 without spin–orbit coupling or phonons, as the bare bands' conductivity masses, averaged over each edge's carriers at 300 K", "program": "The DFT code and BoltzTraP2 26.3.1"}, "notes": ["A carrier's mass is the harmonic mean over directions.", "The distance to the next band is the least at one k-point, among the states within 0.1 eV of the edge.", "A density-of-states mass is that of one band with both spins which would hold as many carriers.", "The moments are held in their order, which a real crystal may have lost at 300 K. Another order, even of nearly the same energy, can halve or double a heavy mass.", "Values are capped at 50 mₑ. A heavier mass is only rough, and the interpolation's noise can make it far too light.", "Coordinates of k are in the reciprocal axes of the conventional cell.", "The remaining notes are on the crystal's structure and ground state.", "Without a U, the gap in r²SCAN+rVV10 of a compound with moments on an open d shell can be several times too narrow.", "r²SCAN+rVV10 can choose the wrong magnetic order, or give one to a crystal that really has none."], "caution": "Some of these results are doubtful; see the notes after them.", "structure": {"cell": {"a": 4.615, "b": 4.805, "c": 6.698, "alpha": 95.31, "beta": 91.25, "gamma": 107.61}, "sites": [["Na", "1a", 0, 0, 0], ["Pd", "1b", 0, 0, 0.5], ["H", "2i", 0.2829, 0.5607, 0.8331], ["F", "2i", 0.2339, 0.2174, 0.31], ["F", "2i", 0.2417, 0.2368, 0.725], ["F", "2i", 0.2406, 0.7529, 0.4925], ["F", "2i", 0.2989, 0.7048, 0.9432]], "relaxed_in": "r²SCAN+rVV10", "starting_structure": "a calculated one from the Alexandria database"}, "values": {"electron_mass_mₑ": 7.9, "electron_masses_by_direction_mₑ": {"at 10° from the normal to the ac plane": 3.4, "at 8° from a": 12, "normal to the ab plane": "over 50"}, "electron_density_of_states_mass_mₑ": 8.0, "effective_density_of_conduction_states_at_300_K_per_cm3": 5.7e+20, "conduction_bottom_at": "zone-boundary point k = (0.5, 0, 0)", "distance_to_the_next_conduction_band_of_its_spin_eV": 2.46, "distance_to_the_conduction_bottom_of_the_other_spin_eV": 2.32, "hole_mass_mₑ": 6.0, "hole_masses_by_direction_mₑ": {"along [1−10]": 2.6, "at 5° from [110]": 9.6, "at 3° from c": "over 50"}, "hole_density_of_states_mass_mₑ": 9.4, "effective_density_of_valence_states_at_300_K_per_cm3": 7.2e+20, "valence_top_at": "near k = (0.2, −0.23, 0.02)", "distance_to_the_next_valence_band_of_its_spin_eV": 0.12, "distance_to_the_valence_top_of_the_other_spin_eV": 0.15}, "ground_state": {"method": "r²SCAN+rVV10", "program": "dft", "energy_above_hull_meV_per_atom": 22, "magnetic_order": "ferromagnetic", "kind_of_order_is_decided_in_this_method": false}, "notes_on_the_results": {"notes": ["Electrons, whose edge lies at the zone-boundary point k = (0.5, 0, 0): 3.44 mₑ at 10° from the normal to the ac plane, 11.5 at 8° from a and 640 normal to the ab plane, with a harmonic mean of 7.92. Their density-of-states mass, that of one band with both spins which would hold as many carriers as all their valleys do, is 8.00 mₑ. At the edge's own wavevector, the next band of its spin lies 2.60 eV higher. Among the states within 0.1 eV of the edge, that vertical distance falls to about 2.46 eV. The other spin's edge lies about 2.32 eV higher.", "Holes, whose edge lies at a point near k = (0.2, −0.23, 0.02): 2.59 mₑ along [1−10], 9.60 at 5° from [110] and 98 at 3° from c, with a harmonic mean of 5.99. Their density-of-states mass, that of one band with both spins which would hold as many carriers as all their valleys do, is 9.42 mₑ. At the edge's own wavevector, the next band of its spin lies 0.39 eV lower. Among the states within 0.1 eV of the edge, that vertical distance falls to about 0.12 eV. The other spin's edge lies about 0.15 eV lower.", "HSE06 puts the conduction bottom at Γ, so the electrons' masses may differ from these.", "The gap of these bands, 0.21 eV, is well under HSE06's, 1.61, so their edges may be other states than the real ones, or have other shapes.", "The remaining notes are on the crystal's structure and ground state.", "The magnetic order is undecided, since the lowest states are too close to rank with confidence."], "on_the_method": {"known_error": "We have no test on magnets or on bands as narrow as its electrons' and holes', whose masses depend strongly on the functional, and whose real carriers often hop as small polarons."}}, "run_times": {"this_property": ["r²SCAN+rVV10 single point with band energies, 6 runs (12 atoms, 320 k-points, spin-polarised): from 7 s (bands at 1 k-point) to 34 s (bands at 320 k-points) on 16 vCPUs, summing to 95 s.", "BoltzTraP2, band interpolation and Boltzmann transport (12 atoms, 5 bands, 723 irreducible k-points): 15 s on 4 vCPUs (AMD EPYC).", "Together these used 26 vCPU-minutes."]}}